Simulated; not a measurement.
{"formula": "Sr2AuSb", "space_group": "Fm-3m", "property": "lattice thermal conductivity", "of": {"temperature_K": 300}, "method": {"name": "the phonons' Boltzmann equation with three-phonon, four-phonon and isotope scattering, and wave-like tunnelling between branches, on forces from r²SCAN+rVV10", "program": "The DFT code, phono3py 4.13 and FourPhonon 1.3, with our own scripts for the force constants", "known_error": "In our tests near 300 K, some in PBEsol, crystals that were too anharmonic for this method or had imaginary modes came out at 0.3 to 4 times the measured value."}, "notes": ["The crystal is taken as perfectly ordered, and any mixing of its elements on one kind of site, as in a solid solution, would usually lower the conductivity, and greatly if their masses differ widely.", "Wavevectors q are in the reciprocal axes of the conventional cell.", "The values leave out spin–orbit coupling.", "The remaining notes are on the crystal's structure and ground state.", "Without spin–orbit coupling, a narrow gap in r²SCAN+rVV10 of a compound of Sb, Te, Hg or Tl can be too wide as well as too narrow.", "With spin–orbit coupling a gap in r²SCAN+rVV10 is usually too narrow, so it needn't be nearer the real one than the gap without."], "caution": "Some of these results are doubtful; see the notes after them.", "values": {"conductivity_W_per_m_K": null}, "structure": {"cell": {"a": 7.834}, "sites": [["Sr", "8c", 0.25, 0.25, 0.25], ["Au", "4a", 0, 0, 0], ["Sb", "4b", 0.5, 0.5, 0.5]], "relaxed_in": "r²SCAN+rVV10", "starting_structure": "a calculated one from the Materials Project"}, "ground_state": {"method": "r²SCAN+rVV10", "program": "dft", "energy_above_hull_meV_per_atom": 16, "magnetic_order": "none"}, "notes_on_the_results": {"notes": ["The conductivity isn't settled, since at 300 K the calculated widths of its phonons are on average 8.9% of their frequencies, and we trust this perturbation theory only up to 8%. Without four-phonon scattering, whose calculated rates are unsure once they are so high, the mean width would be 4.5%. The fitted force constants give no imaginary phonon.", "The solution itself came to 0.90 W/(m K), as a mean over directions. That and the figures below may be far off, and count as no values. In our tests, crystals that were too anharmonic mostly came out at 0.4 to 0.9 times their measured conductivities, but CuI at 4 times. The force constants were fitted to the forces in 72 randomly displaced supercells, with Born charges found by perturbation theory with r²SCAN.", "The heat capacity is 1.36 MJ/(m³ K). In displacements as large as classical thermal motion's, the cubic forces are 23% of the harmonic ones. The strongest bonds set that figure, which says little of a loosely held atom. Over all the modes, most of which carry little heat, the phonons' widths are on average 8.9% of their frequencies, and would be 4.5% without four-phonon scattering. Four-phonon collisions make 21% of the scattering of those that carry the heat.", "Half of the heat is carried by phonons below 61 cm⁻¹, and nine tenths below 126, in a spectrum that reaches 155. Half is carried by free paths of over 3.0 nm, in modes that hold 2.6% of the heat capacity. Half is carried by phonons that are faster than 1.6 km/s, and half by those that live longer than 1.9 ps. These medians follow whichever modes still carry the heat, so more scattering can raise them.", "By frequency, in steps of 20 cm⁻¹ from zero, the shares of the heat are 39, 6, 4, 10, 17, 10 and 10%, with 2% above 140. By branch, counted from the lowest at each wavevector, the first 6 carry 17, 19, 9, 3, 3 and 11%, and the other 6 together 38%.", "These are the 8 modes with the largest shares of the heat on this mesh of 3,375 wavevectors, each with its number of equivalent wavevectors, its frequency, speed and lifetime, and their joint share: branch 1 at q = (1/15, 1/15, 1/15), ×8, 10 cm⁻¹, 1.9 km/s, 120 ps, 8.7%; branch 2 at q = (1/15, 1/15, 1/15), ×8, 10 cm⁻¹, 1.9 km/s, 120 ps, 8.7%; branch 3 at q = (1/15, 1/15, 1/15), ×8, 15 cm⁻¹, 2.9 km/s, 32 ps, 5.2%; branch 2 at q = (2/15, 2/15, 0), ×12, 16 cm⁻¹, 1.7 km/s, 47 ps, 3.1%; branch 1 at q = (1/5, 1/15, 1/15), ×24, 16 cm⁻¹, 1.6 km/s, 23 ps, 2.5%; branch 3 at q = (2/15, 0, 0), ×6, 19 cm⁻¹, 2.9 km/s, 20 ps, 2.3%; branch 2 at q = (1/5, 1/15, 1/15), ×24, 17 cm⁻¹, 1.6 km/s, 22 ps, 2.3%; branch 1 at q = (2/15, 0, 0), ×6, 10 cm⁻¹, 1.7 km/s, 48 ps, 1.8%. The modes nearest Γ also stand for the longer waves that the mesh misses, so their shares, and those of the lowest frequencies, depend on the mesh. The four-phonon rates are sampled at random, so the lifetime and share of a mode that is scattered mostly that way can be far off.", "It would be 27% higher without four-phonon scattering, the same with one isotope of each element, and the same by relaxation times, which treat every collision as resisting the flow. Tunnelling between modes gives 14% of it, or 0.12 W/(m K), which is left out of the shares of the heat above. Our own correction for the longest sound waves, which phono3py's mesh samples poorly, gives 11% of the conductivity. In grains of 100 nm, whose walls scatter every phonon, it is 0.71 W/(m K), or 79% as much. That includes 0.12 W/(m K) of tunnelling, which was calculated again with the walls' scattering added to the modes' widths. Of the heat in those grains, tunnelling aside, half is carried below 81 cm⁻¹ and nine tenths below 130, and the lowest three branches carry 28%. Tunnelling isn't calculated again for the mean values without four-phonon scattering and with one isotope of each element, but is held at 0.12 W/(m K).", "By the fitted force constants, the lowest optical mode at Γ is 46 cm⁻¹, with 60% of its kinetic energy on Au, 20% on Sr and 20% on Sb; and the lowest mode of the waves that double the cell, at L, is 33 cm⁻¹, moving the atoms mostly across the wavevector, with 98% of its kinetic energy on Au. Under 40 cm⁻¹ the fit can be off by tens of cm⁻¹, and can hide a weak instability. A mode can be low because its atoms are heavy, so these shares needn't show which atom is held most loosely.", "At 300 K its phonons are strongly damped. Heat then also shifts their frequencies, which is left out, and can change the value by a third or more.", "A separate calculation of its harmonic spectrum, by frozen waves, found no imaginary mode at its own wavevectors."]}, "run_times": {"this_property": ["Drawing of randomly displaced supercells: 1 s on 4 vCPUs (AMD EPYC).", "r²SCAN+rVV10 single point, 50 runs: from 8 s (20 atoms, 18 k-points) to 33 s (32 atoms, 30 k-points) on 16 vCPUs (AMD EPYC), summing to 11 min.", "r²SCAN+rVV10 single point, 26 runs: from 13 s (16 atoms, 12 k-points) to 28 s (28 atoms, 6 k-points) on 4 vCPUs (AMD EPYC), summing to 8.7 min.", "r²SCAN DFPT permittivity and Born charges with their ground state (4 atoms, 6×6×6 k-mesh, 13×13×13 k-mesh for the density and further k-points of its own for the field's response): 84 s on 4 vCPUs (AMD EPYC).", "phono3py and FourPhonon, phonon Boltzmann transport with three-phonon scattering and randomly sampled four-phonon processes, after a fit of force constants to given forces (4 atoms, 3,375 three-phonon q-points): 93 s on 16 vCPUs (Intel Xeon).", "Together these used 3.9 vCPU-hours."]}}